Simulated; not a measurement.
{"formula": "CaSn5Te6", "space_group": "C2/m", "property": "phonon spectrum", "method": {"name": "harmonic phonons by finite displacements in r²SCAN+rVV10", "program": "The DFT code for the forces and phonopy 4.13 for the dynamical matrices, with our own scripts for the force constants, their interpolation and the sums", "known_error": "In our tests of r²SCAN on insulators without moments, the highest optical frequency at Γ, without any longitudinal shift, was typically 1.3% from the measured one (91 crystals) and the entropy at 298 K 1.2% (62), with nine in ten within about 6 and 4%, but one soft polar mode was 30% too low. Those tests had phonopy's usual interpolation, and not this one, which hasn't been tested against measurement. It's least sure for the softest sound waves, which it can make too stiff or too soft, and so for the displacements, above all in layers, chains or molecules."}, "notes": ["The force constants are from frozen waves at 6 distinct wavevectors, on a superlattice that is at least 15 Å across. One further wave was calculated apart, and the interpolation doesn't use it.", "The LO–TO splitting is from Born charges and ε∞ found by perturbation theory with r²SCAN.", "The optical frequencies at Γ are without the shift of the longitudinal modes.", "The sums over the modes are given whether or not the crystal survives to each temperature, and leave out anharmonicity and thermal expansion.", "An instability between the calculated wavevectors could be missed, as could a weak one to a uniform strain.", "The Debye temperature is that of a Debye spectrum with the same mean frequency, and can lie far from the usual one, which rests on the sound waves.", "Wavevectors q are in the reciprocal axes of the conventional cell. After ≡ comes the shortest equivalent one.", "The values leave out spin–orbit coupling.", "The remaining notes are on the crystal's structure and ground state.", "The ground state's two gaps alone don't show whether spin–orbit coupling has inverted the bands.", "Without spin–orbit coupling, a narrow gap in r²SCAN+rVV10 of a compound of Sb, Te, Hg or Tl can be too wide as well as too narrow.", "With spin–orbit coupling a gap in r²SCAN+rVV10 is usually too narrow, unless the bands are inverted, so it needn't be nearer the real one than the gap without."], "values": {"has_imaginary_modes": false, "highest_frequency_cm-1": 178, "optical_frequencies_at_gamma_cm-1": [18, 32, 34, 47, 52, 55, 57, 60, 62, 63, 66, 70, 73, 76, 76, 83, 85, 88, 90, 91, 98, 98, 98, 99, 101, 102, 104, 109, 111, 122, 169, 170, 172], "highest_longitudinal_frequency_at_gamma_cm-1": 176, "frequencies_at_zone_boundary_cm-1": {"q = (1/2, 1/2, 1/2)": [32, 34, 41, 41, 43, 46, 47, 51, 52, 58, 60, 61, 62, 70, 72, 73, 74, 75, 76, 84, 86, 90, 95, 96, 97, 98, 99, 104, 108, 111, 113, 124, 124, 170, 171, 174], "q = (1, 0, 0) ≡ (0, 1, 0)": [32, 34, 36, 36, 45, 46, 52, 55, 55, 57, 57, 58, 66, 69, 70, 74, 75, 76, 76, 82, 83, 89, 91, 98, 99, 99, 101, 101, 103, 109, 117, 122, 131, 169, 171, 174], "q = (1/2, 1/2, 0)": [35, 40, 47, 49, 51, 54, 54, 57, 58, 60, 61, 63, 69, 73, 74, 76, 79, 79, 83, 85, 85, 88, 89, 93, 94, 98, 99, 105, 106, 106, 113, 118, 129, 170, 172, 176], "q = (1, 0, 1/2) ≡ (0, 1, 1/2)": [39, 40, 43, 45, 53, 53, 55, 55, 58, 58, 61, 62, 66, 72, 74, 75, 79, 80, 83, 84, 85, 87, 93, 94, 98, 98, 99, 102, 109, 111, 113, 116, 118, 171, 171, 176], "q = (0, 0, 1/2)": [46, 46, 46, 48, 49, 50, 58, 59, 60, 60, 64, 66, 68, 70, 71, 77, 77, 82, 83, 87, 89, 89, 90, 95, 95, 97, 97, 103, 106, 107, 108, 118, 138, 169, 172, 178]}, "dispersion_cm-1": {"(ζ, 0, 0)": {"ζ = 0": [0, 0, 0, 20, 34, 47, 52, 54, 57, 60, 62, 63, 66, 68, 73, 76, 76, 83, 83, 88, 90, 91, 96, 98, 98, 99, 101, 102, 104, 109, 111, 121, 125, 170, 171, 175], "ζ = 1/2*": [39, 39, 45, 48, 51, 51, 53, 57, 59, 60, 63, 68, 73, 75, 77, 78, 79, 81, 81, 82, 85, 85, 89, 96, 97, 98, 99, 99, 105, 106, 111, 112, 130, 170, 171, 177], "ζ = 1": [32, 34, 36, 36, 45, 46, 52, 55, 55, 57, 57, 58, 66, 69, 70, 74, 75, 76, 76, 82, 83, 89, 91, 98, 99, 99, 101, 101, 103, 109, 117, 122, 131, 169, 171, 174]}, "(0, ζ, 0)": {"ζ = 0": [0, 0, 0, 18, 32, 47, 52, 55, 57, 60, 60, 62, 66, 70, 73, 76, 76, 83, 85, 88, 90, 91, 98, 98, 98, 98, 100, 101, 104, 109, 111, 122, 124, 169, 172, 176], "ζ = 1/2*": [16, 31, 34, 40, 44, 45, 47, 52, 54, 59, 62, 67, 67, 69, 70, 72, 72, 75, 81, 87, 89, 90, 93, 94, 99, 99, 101, 104, 108, 112, 113, 119, 127, 170, 171, 175], "ζ = 1": [32, 34, 36, 36, 45, 46, 52, 55, 55, 57, 57, 58, 66, 69, 70, 74, 75, 76, 76, 82, 83, 89, 91, 98, 99, 99, 101, 101, 103, 109, 117, 122, 131, 169, 171, 174]}, "(0, 0, ζ)": {"ζ = 0": [0, 0, 0, 27, 34, 47, 52, 55, 57, 59, 62, 63, 66, 69, 73, 76, 76, 83, 84, 88, 90, 91, 98, 98, 98, 99, 101, 102, 104, 109, 111, 113, 130, 169, 170, 176], "ζ = 1/4*": [25, 26, 35, 50, 51, 52, 53, 58, 59, 60, 63, 63, 66, 69, 71, 75, 77, 81, 84, 86, 91, 92, 93, 96, 96, 99, 100, 101, 105, 105, 107, 117, 134, 170, 171, 177], "ζ = 1/2": [46, 46, 46, 48, 49, 50, 58, 59, 60, 60, 64, 66, 68, 70, 71, 77, 77, 82, 83, 87, 89, 89, 90, 95, 95, 97, 97, 103, 106, 107, 108, 118, 138, 169, 172, 178]}}, "density_of_states": {"bin_width_cm-1": 10, "percent_of_modes": [0, 1, 1, 4, 9, 10, 12, 13, 12, 14, 8, 5, 3, 1, 0, 0, 0, 8]}, "mean_frequency_cm-1": 85, "mean_frequency_by_element_cm-1": {"Ca": 157, "Sn": 71, "Te": 84}, "debye_temperature_of_the_mean_frequency_K": 163, "widest_gap_cm-1": 31, "branch_groups": [{"branches": 33, "range_cm-1": [0, 138], "kinetic_energy_percent": {"Te": 54, "Sn": 45}}, {"branches": 3, "range_cm-1": [169, 178], "kinetic_energy_percent": {"Ca": 85, "Te": 11}}], "zero_point_energy_meV_per_atom": 15.8, "vibrational_free_energy_meV_per_atom": {"50 K": 14, "100 K": 5, "200 K": -29, "298 K": -75, "600 K": -261, "1000 K": -567}, "vibrational_entropy_J_per_K_mol_atoms": {"50 K": 10.6, "100 K": 23.9, "200 K": 39.9, "298 K": 49.7, "600 K": 66.9, "1000 K": 79.7}, "isochoric_heat_capacity_J_per_K_mol_atoms": {"50 K": 15.7, "100 K": 21.8, "200 K": 24.1, "298 K": 24.5, "600 K": 24.8, "1000 K": 24.9}, "isochoric_specific_heat_at_298_K_J_per_g_K": 0.21, "mean_on_site_force_constant_N_per_m": {"Ca": 61, "Sn": 41, "Te": 58}, "rms_displacement_along_one_axis_at_298_K_Å": {"Ca": 0.122, "Sn": 0.148, "Te": 0.116}, "rms_displacement_along_one_axis_at_0_K_Å": {"Ca": 0.056, "Sn": 0.049, "Te": 0.042}, "rms_displacement_by_axis_at_298_K_Å": {"Ca": {"a": 0.123, "b": 0.12, "c": 0.124}, "Sn": {"a": 0.149, "b": 0.144, "c": 0.152}, "Te": {"a": 0.117, "b": 0.114, "c": 0.119}}}, "structure": {"cell": {"a": 7.772, "b": 13.464, "c": 7.777, "beta": 109.44}, "sites": [["Ca", "2a", 0, 0, 0], ["Sn", "2d", 0, 0.5, 0.5], ["Sn", "4g", 0, 0.3319, 0], ["Sn", "4h", 0, 0.1641, 0.5], ["Te", "4i", 0.2506, 0, 0.7516], ["Te", "8j", 0.2498, 0.1667, 0.2497]], "relaxed_in": "r²SCAN+rVV10", "starting_structure": "a calculated one from the Alexandria database"}, "ground_state": {"method": "r²SCAN+rVV10", "program": "dft", "energy_above_hull_meV_per_atom": 21, "magnetic_order": "none"}, "notes_on_the_results": {"notes": ["For the interpolation, each force constant, apart from the dipoles' part, which is summed by Ewald's method, is shared among its pair's periodic images, with weights that fall as the seventh power of their distance, and the shares are then adjusted to meet Born and Huang's conditions of rotational invariance and zero stress. That leaves the modes at the superlattice's own wavevectors as they were calculated.", "Calculated apart, the lowest mode is 20 cm⁻¹ at q = (0, 2/5, 1/5), where the interpolation gives 15.", "The zone's boundary is listed only where a wave doubles the cell. The softest mode there has 95% of its kinetic energy on Sn. Sn moves furthest.", "The dispersion's lines are in the reciprocal axes of the conventional cell, and run from Γ up to the wave that doubles the primitive cell. A point with * is interpolated, which is least sure for the lowest branches, and can make a real mode imaginary, or an imaginary one real. At ζ = 0 the longitudinal modes have their shift for that direction."]}, "run_times": {"this_property": ["r²SCAN+rVV10 single point, 118 runs: from 11 s (12 atoms, 160 k-points) to 7.1 min (60 atoms, 32 k-points) on 16 vCPUs, summing to 2.6 h.", "r²SCAN DFPT permittivity and Born charges with their ground state (12 atoms, 108 k-points, 336-point k-mesh for the density and further k-points of its own for the field's response): 7.3 min on 16 vCPUs (Intel Xeon).", "phonopy, phonon spectrum and thermal properties from given force constants (12 atoms): 8 s on 4 vCPUs (Intel Xeon).", "phonopy, phonon spectrum and thermal properties from given force constants (12 atoms): 22 s on 1 vCPU (Intel Xeon).", "phonopy, phonon density of states from given force constants (12 atoms): 7 s on 1 vCPU (Intel Xeon).", "phonopy, phonon dispersion from given force constants (12 atoms): 1 s on 1 vCPU (Intel Xeon).", "Together these used 44 vCPU-hours."]}}